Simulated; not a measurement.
{"formula": "HoAgPb", "space_group": "P6_3mc", "property": "surface energy and work function", "of": {"face": "(1 0 -1 0)", "termination": "half a plane of Ho, with AgPb at 1.37 Å beneath it as cut"}, "method": {"name": "r²SCAN on a slab", "program": "our DFT code", "known_error": "In our r²SCAN tests, work functions were 0.2 eV too low on average and up to 0.7 (37 faces of 16 crystals), and five elements' mean surface energies within 21% of measurement; compounds' are untested."}, "notes": ["The surface stress is rough: in our test on one face of a metal, it went from 0.8 to 1.9 N/m with the mesh and the thickness.", "The cut leaves half of one plane on each side, and a face that ends in a whole plane can have very different values.", "The cut breaks 16.9 Ho–Ag (3.05 to 3.65 Å), 16.9 Ho–Pb (3.20 to 3.45 Å), 5.6 Ag–Pb (2.85 Å) and 5.6 Ho–Ho (3.74 Å) bonds per nm², for the two new faces together.", "The slab is bare and stoichiometric. A learned potential (PET-OMat) chose its cut and starting positions, from which r²SCAN relaxed it. A reconstruction may have been missed, and no other thickness was tried.", "The values leave out spin–orbit coupling.", "The remaining notes are on the crystal's structure and ground state.", "Ho is calculated as trivalent, with its 4f electrons held in the core, so their moment and levels are left out. Its PAW file is pslibrary's, regenerated with an added f projector that was set by agreement with VASP.", "The ground state's values with spin–orbit coupling are our DFT code's without it, plus the changes that VASP finds in r²SCAN, since our DFT code can't add it with our PAW files that hold 4f electrons in the core."], "caution": "The crystal's structure or ground state is in some doubt; see the notes after the results.", "values": {"surface_energy_J_per_m2": 1.25, "work_function_eV": 2.81, "tensile_surface_stress_averaged_over_directions_N_per_m": -0.6, "outer_atoms_move_out_from_slab_middle_A": {"Ho": -0.61}}, "structure": {"cell": {"a": 4.753, "c": 7.481}, "sites": [["Ho", "2a", 0, 0, 0], ["Ag", "2b", "1/3", "2/3", 0.1788], ["Pb", "2b", "1/3", "2/3", 0.7802]], "relaxed_in": "r²SCAN", "starting_structure": "a calculated one from the Materials Project", "slab": {"atoms": 24, "thickness_A": 16.5, "surface_cell": {"a": 4.75, "b": 7.48, "gamma": 90.0}}}, "ground_state": {"method": "r²SCAN", "program": "our DFT code", "energy_above_hull_meV_per_atom": 0, "magnetic_order_without_4f_moments": "none"}, "notes_on_the_results": {"notes": ["Another cut of this face gives 1.2 J/m².", "The remaining notes are on the crystal's structure and ground state.", "Learned potentials relaxed some other structures of this formula and put them higher, and DFT didn't calculate them, so one may still be lower."]}, "run_times": {"this_property": ["The learned potential PET-OMat, first guess at the structure, which DFT may not use (6 atoms): 10 s on 4 vCPUs (AMD EPYC).", "The learned potential PET-OMat, screening and relaxations of candidate slabs, 3 runs (at most 112 atoms): from 35 s (1 face) to 5.4 min (12 faces) on 16 vCPUs (AMD EPYC), summing to 6.8 min.", "Our DFT code, r²SCAN relaxation in a fixed cell, 6 runs (cell with vacuum): from 23 s (12 atoms, 64 k-points, 6 steps) to 5.9 min (60 atoms, 16 k-points, 7 steps) on 16 vCPUs, summing to 13 min.", "Our DFT code, r²SCAN single point, 7 runs: from 33 s (12 atoms, 756 k-points) to 5.8 min (60 atoms, 30 k-points, cell with vacuum) on 16 vCPUs (AMD EPYC), summing to 12 min.", "Our DFT code, r²SCAN single point, 4 runs: from 31 s (6 atoms, 1,296 k-points) to 2.3 min (6 atoms, 1,536 k-points) on 4 vCPUs (AMD EPYC), summing to 5.4 min.", "Together these used 8.7 vCPU-hours.", "These runs were for 6 cuts of its faces together."]}}